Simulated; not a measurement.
{"formula": "Ba2Zn15In2", "space_group": "R-3m", "property": "orbital make-up of the electronic states", "method": {"name": "r²SCAN, with Löwdin's projections of the states", "program": "our DFT code", "known_error": "In our tests on 61 crystals, our DFT code and VASP agreed within 0.05 eV on a centre and 1 point on a share nine times in ten, but another choice of orbitals often changes a share by 10 to 60% of itself, and typically moves a centre by 0.1 eV, or by 0.3 for an early metal's d and 0.7 for a metal's p."}, "notes": ["Our DFT code projects the states on free atoms' orbitals, made orthogonal by Löwdin's method, and our own script averages over energy, so counts and shares are approximate.", "A shell's centre is the mean energy of the middle 80% of its filled states, over all its element's atoms, and its marks are the means around their 10% and 90% points. Its count includes its share of the bonds, so a formally empty shell has one too.", "In our tests against measurement (in arXiv:1505.05245 and arXiv:2007.11150), r²SCAN put the d states of Zn and Cd 1.6 to 3.2 eV too high.", "Energies are from the Fermi level, and states are counted down to −17 eV. A shell may have gaps between its marks, so its centre is a mean and needn't be a level. Weight in a distant band can pull a mark far out, and the centre too.", "Densities of states are of both spins, and are converged to about 5%, except beside narrow peaks and in dips. Those at the Fermi level are averaged over about 0.1 eV, so beside a steep edge they take in its tail.", "The empty d shell of Ba is projected on for the shares, and not for the counts.", "The d shell of Ba is wide enough to take in part of the neighbours' states, so its weight at the Fermi level can be too high.", "These states are calculated without spin–orbit coupling, which would split Ba 5p and In 5p."], "caution": "Some of these results are doubtful; see the notes after them.", "values": {"filled_shells": {"Ba 5p": {"electrons_per_atom": 6.0, "centre_eV": -13.3, "lower_mark_eV": -13.4, "upper_mark_eV": -12.4}, "Zn 3d": {"electrons_per_atom": 10.0, "centre_eV": -7.62, "lower_mark_eV": -8.2, "upper_mark_eV": -7.2}, "In 5s": {"electrons_per_atom": 1.5, "centre_eV": -5.98, "lower_mark_eV": -9.7, "upper_mark_eV": -2.1}, "In 5p": {"electrons_per_atom": 3.3, "centre_eV": -3.64, "lower_mark_eV": -8.3, "upper_mark_eV": -0.7}}, "states_at_the_fermi_level_per_eV_per_atom": 0.2, "mean_states_per_eV_per_atom_in_ranges_from_the_fermi_level": {"−1.5 to 0 eV": 0.34, "−0.3 to 0 eV": 0.22, "0 to 0.3 eV": 0.2, "0 to 1.5 eV": 0.27}, "shares_at_the_fermi_level_percent": {"Ba 5d": 28, "In 5p": 11, "Zn 3d": 2, "In 5s": 1, "the rest": 58}, "states_at_the_fermi_level_per_eV_per_atom_of_its_element": {"Ba 5d": 0.52, "Zn 3d": 0.004, "In 5s": 0.017, "In 5p": 0.21}}, "structure": {"cell": {"a": 9.415, "c": 13.621}, "sites": [["Ba", "6c", 0, 0, 0.3426], ["Zn", "9d", 0.5, 0, 0.5], ["Zn", "18f", 0.2926, 0, 0], ["Zn", "18h", 0.163, 0.837, 0.4925], ["In", "6c", 0, 0, 0.1035]], "relaxed_in": "r²SCAN", "starting_structure": "a guess, made by putting other elements into a known structure and scaling its cell"}, "ground_state": {"method": "r²SCAN", "program": "our DFT code", "energy_above_hull_meV_per_atom": 116, "magnetic_order": "none"}, "notes_on_the_results": {"notes": ["Within 1.5 eV of the Fermi level the density of states, per eV and atom and averaged over about 0.1 eV, is highest (0.41) at −0.80 eV. Within 1.5 eV of the Fermi level it is lowest (0.18) at −0.05 eV.", "The rest of the states lies in shells that aren't named, such as most elements' outer s, or in no orbital, as between the atoms. At the Fermi level it is so large that the named shells are a poor description. Most metals' empty p shells aren't projected on, so their neighbours' counts and shares take in part of that weight."]}, "run_times": {"this_property": ["Our DFT code, r²SCAN single point with density of states, 2 runs (19 atoms, 5×5×5 k-mesh, 10×10×10 k-mesh for the density of states): 42 to 83 s each on 16 vCPUs (Intel Xeon).", "Of these, the runs added for the analysis of the shells (methods run: r²SCAN) used 11 vCPU-minutes.", "Of these, the runs added for the analysis of the Fermi level (methods run: r²SCAN) used 22 vCPU-minutes.", "A calculation may also rest on runs that weren't added for it."]}}